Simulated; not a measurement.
{"formula": "Cs3K2AuSb2", "space_group": "R-3m", "property": "Mössbauer parameters", "of": {"nucleus": "197Au"}, "method": {"name": "r²SCAN+rVV10", "program": "dft", "known_error": "Those of linear gold(I) were 11 to 38% too small, and those of square-planar gold(III) up to 1.9 mm/s off, most of all where the measured one is near zero."}, "notes": ["Spin–orbit coupling is left out, which can move the gradients at and beside Au and Sb. In our tests it moved some heavy elements' by next to nothing, and Bi's in Bi₂Se₃ by over half.", "The line was fitted to shifts from −1.47 to +2.45 mm/s, so one outside that range may be further off.", "The remaining notes are on the crystal's structure and ground state.", "The gap in r²SCAN+rVV10 is typically 20 to 30% too narrow, by our tests.", "With spin–orbit coupling a gap in r²SCAN+rVV10 is usually too narrow, so it needn't be nearer the real one than the gap without."], "values": {"sites": {"Au": {"isomer_shift_mm_per_s": null, "quadrupole_splitting_mm_per_s": -5.61, "Vzz_1e21_V_per_m2": -52.9, "asymmetry": 0, "Vzz_axis": "along c (towards a neighbouring Sb)"}}}, "structure": {"cell": {"a": 6.179, "c": 29.05}, "sites": [["Cs", "3a", 0, 0, 0], ["Cs", "6c", 0, 0, 0.1386], ["K", "6c", 0, 0, 0.2852], ["Au", "3b", 0, 0, 0.5], ["Sb", "6c", 0, 0, 0.4083]], "relaxed_in": "r²SCAN+rVV10", "starting_structure": "a calculated one from the Open Quantum Materials Database"}, "ground_state": {"method": "r²SCAN+rVV10", "program": "dft", "energy_above_hull_meV_per_atom": 0, "magnetic_order": "none"}, "notes_on_the_results": {"notes": ["The parameters are for atoms at rest. Velocities are for the γ ray of 77.3 keV. The splitting has the sign of eQVzz, for the ground level's tabulated quadrupole moment Q of +547 mb (Stone, IAEA, INDC(NDS)-0833, 2021).", "At Au the isomer shift comes out as +4.47 mm/s.", "By Löwdin's projections in the DFT code, Au's d orbitals hold 9.70 electrons, and dxy + dx²−y² − (dxz + dyz)/2 − dz² is +0.12, with z along the axis of Vzz. These counts move charge from anions to cations, so they compare only between sites with like neighbours, and to about 0.03 electron. A positive imbalance makes Vzz more positive, but uneven p orbitals, which aren't counted, often outweigh it.", "The isomer shift is against a source in Pt, from the density at the nucleus by a straight line that is fitted to the measured shifts of 12 sites. It misses those by nearly a fifth of their range, so the shift isn't given as a value."]}, "run_times": {"this_property": ["r²SCAN+rVV10 single point with electric field gradients (8 atoms, 108 k-points): 19 s on 4 vCPUs (Intel Xeon).", "r²SCAN+rVV10 single point (8 atoms, 108 k-points): 31 s on 4 vCPUs (Intel Xeon).", "Together these used 3.3 vCPU-minutes."]}}